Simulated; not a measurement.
{"property": "local vibrational modes of a defect", "host": "germanium", "formula": "Ge", "defect": "Bi on a site of Ge paired with N on a site of Ge", "symbol": "Bi_Ge–N_Ge", "charge": "0", "space_group_of_the_host": "Fd-3m", "series": ["Local modes of N on a site of Ge paired with another defect, in germanium", "Local modes of Bi_Ge–N_Ge in germanium, by charge", "Local modes of Bi_Ge–N_Ge(0) across hosts"], "method": "Every value is calculated by DFT, and not measured, in the plane-wave PAW program VASP 6.6.1, and is in the meta-GGA r²SCAN unless it's under another method's name. The cell has 64 sites, on the measured lattice (at 298 K, doi:10.1107/S0021889875010965), with a shifted 2×2×2 k-mesh, a cutoff of 500 eV and the PAW files Bi_d_GW, Ge_d and N_GW_new. Each run began with a rough one in PBEsol. The form and spin that it starts from were the lowest at this charge in HSE06, in a search of many sites, shapes and spins in our DFT code, on an earlier build, in which this charge is stable for some Fermi levels. That leaves out states whose carrier spreads into the host's bands. Such a search misses a lower form in about 4% of cases. r²SCAN relaxed that start, and moved the light atom (N#1) by ±0.02 Å along three axes. The other force constants began as the perfect supercell's in r²SCAN, with guessed springs for new bonds. Those that a local mode needs were then calculated, by further moves along it, until at least 95% of it lay along calculated moves. That analysis is by our own code. To compare methods, r²SCAN, the screened hybrid HSE06 and the GGAs PBEsol and RPBE were each set to relax the defect in a cell of 64 sites with one k-point, and to move it there along the highest of those modes, up to three (only the highest of a degenerate set), allowing for a small change in their shape. All keep that one lattice. Each method's own would change its values. There is no dispersion term, spin–orbit coupling, temperature or zero-point expansion of the lattice.", "lab_check": "For modes of heavier atoms, r²SCAN passed a check against 45 measured lines in semiconductors, with none in an oxide. It found no mode for one. Its harmonic values of the rest were 2.0% off on average and 9% at worst, and its changes between defects in one host were 8% off, with the right sign in 269 of the 270 that were over 3%. HSE06 was about 2% off, and PBEsol and RPBE 3 to 4% too low. Over both H and heavier atoms, 45 isotope shifts were 4.6% off. Most of the measured lines were read in abstracts, reviews and tables, and no mode in a gap of the host's bands was among them.", "known_error": "No larger cell was tried in this host. In silicon, a cell of this size with this k-mesh mostly gave wavenumbers up to 3% lower than one of 216 sites, and another structure for H beside Pt or Ag. Harder PAW files at 950 eV changed 115 defects' modes by 0.5% on average and 7% at most. Moving every atom changed three defects' by at most 0.2%. A mode near a band's edge can count as local in one cell and not in another, and one can be missed if it's weakly localised, above all in a gap, or if it lies mostly on a displaced neighbour. Under 1,000 cm⁻¹ HSE06's values, which come from its forces, are now and then rough. ", "definitions": "A local mode here lies outside the perfect crystal's phonon bands (over 1% above their top, or in a gap and 2.5% clear of them), and has at least 30% of its kinetic energy on the light atoms and their neighbours. The defect's other atoms may have modes of their own, which are given apart, and only where they were calculated and lie over 2% above the bands. The point group is that of the atoms within about 3 Å of the defect, to 0.05 Å. Modes that it makes degenerate are given as one, at their mean, since the cell's shape and its k-points can split them, and can lower the point group too. Wavenumbers are harmonic unless they're called anharmonic, and are for each element's commonest isotope. Whether a mode shows in infrared absorption or Raman scattering isn't calculated. A light atom's force constants and own wavenumbers are with every other atom held, along its three principal axes, and aren't lines of a spectrum. Its quartiles are those of the wavenumbers among which its kinetic energy along that axis is shared once all atoms move. Inside the host's bands these are rough, since they rest mostly on the perfect crystal's force constants, and are no sharp lines. A small v is a vacancy.", "structure_in_r²SCAN": {"shape": "One Bi lies 0.33 Å from a 4-fold site of Ge, with 3 Ge at 2.69 Å and 1 N at 3.00 Å. One N lies 0.88 Å from a 4-fold site of Ge, with 3 Ge at 1.96 Å. Those two atoms are 3.00 Å apart.", "point_group": "C3v", "atoms_Å": {"N#1": "0.000 0.000 0.000", "Ge#2": "-0.827 0.828 1.571", "Ge#3": "-0.827 -1.571 -0.828", "Ge#4": "1.571 0.828 -0.828", "Bi#5": "1.732 -1.731 1.731"}, "largest_force_left_eV/Å": 0.006}, "electrons_in_r²SCAN": {"net_spin_μB": 0, "least_gap_within_one_spin_at_the_k_point_eV": 0.54, "energies_of_other_net_spins_above_it_unrelaxed_with_64_sites_and_one_k_point_eV": {"2 μB": 0.78}}, "top_of_the_host's_phonon_bands_in_r²SCAN": "297 cm⁻¹, from the force constants of a perfect cell of 216 sites.", "local_modes": [{"r²SCAN_wavenumber_cm⁻¹": 549, "degeneracy": 2, "split_in_this_cell_into_cm⁻¹": [550, 549], "lies": "85% above the host's phonon bands", "shares_of_its_kinetic_energy": {"N#1": 0.92, "Ge#2": 0.03, "Ge#3": 0.03, "Ge#4": 0.03}, "isotopes_in_r²SCAN": [{"change": "¹⁵N in place of ¹⁴N at N#1", "wavenumber_cm⁻¹": 532, "shift_cm⁻¹": -17.1}], "by_method_with_64_sites_and_one_k_point_cm⁻¹": {"r²SCAN": 564, "HSE06": 586, "PBEsol": 541, "RPBE": 540}, "methods'_range_as_%_of_their_mean": 8.2}], "light_atoms_in_r²SCAN": [{"atom": "N#1", "neighbours_Å": {"Ge#2": 1.959, "Ge#3": 1.959, "Ge#4": 1.96}, "principal_axes": [{"axis": "-0.18 0.60 0.78", "force_constant_eV/Å²": 14.4, "own_wavenumber_cm⁻¹": 529, "quartiles_cm⁻¹": [550, 550, 550]}, {"axis": "0.80 0.56 -0.24", "force_constant_eV/Å²": 14.4, "own_wavenumber_cm⁻¹": 528, "quartiles_cm⁻¹": [550, 550, 550]}, {"axis": "-0.58 0.58 -0.58", "force_constant_eV/Å²": 2.42, "own_wavenumber_cm⁻¹": 217, "quartiles_cm⁻¹": [210, 220, 220]}]}], "bonds_by_method_with_64_sites_and_one_k_point_Å": {"mean from N#1 to Ge#2, Ge#3 and Ge#4": {"r²SCAN": 1.964, "HSE06": 1.952, "PBEsol": 1.971, "RPBE": 1.98}}, "host_crystal": {"primitive_cell_Å": ["0.0000 2.8289 -2.8289", "-2.8285 -2.8288 0.0000", "0.0000 2.8289 2.8289"], "supercell_matrices": {"64 sites": [[2, 4, 2], [2, 0, 2], [2, 0, -2]]}}, "run_times": ["r²SCAN relaxation, force constants and local modes, in VASP, in the small cell, on a 2×2×2 k-mesh (64 atoms): 4,178 s on 32 vCPUs (AMD EPYC).", "r²SCAN relaxation and displacements, in VASP, in the small cell (64 atoms): 1,423 s on 16 vCPUs (AMD EPYC).", "HSE06 relaxation and displacements, in VASP, in the small cell (64 atoms): 2,704 s on 32 vCPUs (AMD EPYC).", "PBEsol relaxation and displacements, in VASP, in the small cell (64 atoms): 646 s on 16 vCPUs (Intel Xeon).", "RPBE relaxation and displacements, in VASP, in the small cell (64 atoms): 506 s on 16 vCPUs (AMD EPYC).", "r²SCAN single point at another spin, in VASP, in the small cell (64 atoms): 259 s on 32 vCPUs (AMD EPYC)."]}